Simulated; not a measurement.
{"formula": "Hf5Te4", "space_group": "I4/m", "property": "phonon spectrum", "method": {"name": "harmonic phonons by finite displacements in r²SCAN", "program": "The DFT code for the forces and phonopy 4.13 for the interpolation, with our own scripts for the force constants and sums", "known_error": "In our tests on crystals that r²SCAN makes metals without moments, the entropy at 298 K was typically 2% from the measured one and at worst 13% too low (13 crystals), the highest optical frequency at Γ, without any longitudinal shift, typically 4% and at worst 14% (14), and the zone's boundary wasn't tested."}, "notes": ["The force constants are from frozen waves at 8 distinct wavevectors, on a superlattice that is at least 18 Å across.", "The k-mesh stands for a supercell 43 Å across, and not the 48 or more that we aim at in a metal, to keep within our limits on one calculation's memory and time.", "The electrons are smeared by 0.15 eV, which weakens any anomaly that comes from the Fermi surface.", "The sums over the modes are given whether or not the crystal survives to each temperature, and leave out anharmonicity, thermal expansion and the electrons' part.", "The k-points can move a metal's low modes far: in our tests a denser mesh raised one by half in one metal, and made a large imaginary one real in another.", "An instability that the Fermi surface causes between the calculated wavevectors could be missed, as could a weak one to a uniform strain.", "The Debye temperature is that of a Debye spectrum with the same mean frequency, and can lie far from the usual one, which rests on the sound waves.", "The dispersion's lines are in the reciprocal axes of the conventional cell, and run from Γ up to the wave that doubles the primitive cell. A point with * is interpolated, which is least sure for the lowest branches, and can make a real mode imaginary.", "Wavevectors q are in the reciprocal axes of the conventional cell. After ≡ comes the shortest equivalent one.", "The values leave out spin–orbit coupling."], "values": {"has_imaginary_modes": false, "highest_frequency_cm-1": 187, "optical_frequencies_at_gamma_cm-1": [63, 65, 88, 88, 89, 94, 94, 107, 115, 121, 131, 131, 136, 143, 144, 149, 149, 167, 167, 167, 168, 168, 178, 178], "frequencies_at_zone_boundary_cm-1": {"q = (1/2, 1/2, 0)": [30, 36, 47, 65, 74, 78, 85, 88, 92, 92, 104, 107, 122, 129, 130, 132, 135, 147, 154, 155, 158, 165, 166, 169, 169, 180, 184], "q = (1/2, 0, 1/2)": [47, 60, 67, 73, 76, 79, 92, 93, 102, 104, 107, 109, 120, 121, 125, 130, 146, 152, 153, 154, 160, 165, 165, 169, 173, 174, 182], "q = (0, 0, 1) ≡ (1, 0, 0)": [49, 51, 56, 67, 67, 78, 78, 83, 88, 88, 105, 110, 122, 122, 132, 132, 132, 153, 153, 153, 153, 162, 162, 173, 174, 174, 187]}, "dispersion_cm-1": {"(ζ, 0, 0)": {"ζ = 0": [0, 0, 0, 63, 65, 88, 88, 89, 94, 94, 107, 115, 121, 131, 131, 136, 143, 144, 149, 149, 167, 167, 167, 168, 168, 178, 178], "ζ = 1/2*": [29, 34, 46, 61, 71, 82, 83, 83, 90, 98, 103, 108, 124, 129, 132, 132, 137, 149, 150, 152, 160, 165, 166, 168, 173, 177, 184], "ζ = 1": [49, 51, 56, 67, 67, 78, 78, 83, 88, 88, 105, 110, 122, 122, 132, 132, 132, 153, 153, 153, 153, 162, 162, 173, 174, 174, 187]}, "(ζ, ζ, 0)": {"ζ = 0": [0, 0, 0, 63, 65, 88, 88, 89, 94, 94, 107, 115, 121, 131, 131, 136, 143, 144, 149, 149, 167, 167, 167, 168, 168, 178, 178], "ζ = 1/4*": [17, 24, 36, 60, 71, 81, 89, 89, 90, 95, 107, 109, 123, 129, 132, 133, 138, 148, 148, 152, 163, 165, 166, 167, 170, 179, 181], "ζ = 1/2": [30, 36, 47, 65, 74, 78, 85, 88, 92, 92, 104, 107, 122, 129, 130, 132, 135, 147, 154, 155, 158, 165, 166, 169, 169, 180, 184]}, "(0, 0, ζ)": {"ζ = 0": [0, 0, 0, 63, 65, 88, 88, 89, 94, 94, 107, 115, 121, 131, 131, 136, 143, 144, 149, 149, 167, 167, 167, 168, 168, 178, 178], "ζ = 1/2*": [48, 65, 65, 69, 72, 83, 87, 87, 103, 103, 115, 116, 116, 116, 126, 129, 145, 153, 153, 154, 164, 165, 165, 165, 174, 174, 182], "ζ = 1": [49, 51, 56, 67, 67, 78, 78, 83, 88, 88, 105, 110, 122, 122, 132, 132, 132, 153, 153, 153, 153, 162, 162, 173, 174, 174, 187]}}, "density_of_states": {"bin_width_cm-1": 10, "percent_of_modes": [0, 0, 1, 1, 3, 4, 6, 6, 8, 8, 6, 5, 7, 7, 6, 8, 14, 8, 3]}, "mean_frequency_cm-1": 120, "mean_frequency_by_element_cm-1": {"Hf": 112, "Te": 130}, "debye_temperature_of_the_mean_frequency_K": 230, "widest_gap_cm-1": 0, "zero_point_energy_meV_per_atom": 22.3, "vibrational_free_energy_meV_per_atom": {"50 K": 21, "100 K": 16, "200 K": -10, "298 K": -47, "600 K": -205, "1000 K": -474}, "vibrational_entropy_J_per_K_mol_atoms": {"50 K": 5.7, "100 K": 16.4, "200 K": 31.4, "298 K": 40.9, "600 K": 58.0, "1000 K": 70.7}, "isochoric_heat_capacity_J_per_K_mol_atoms": {"50 K": 10.8, "100 K": 19.3, "200 K": 23.3, "298 K": 24.2, "600 K": 24.8, "1000 K": 24.9}, "isochoric_specific_heat_at_298_K_J_per_g_K": 0.155, "mean_on_site_force_constant_N_per_m": {"Hf": 150, "Te": 139}, "rms_displacement_along_one_axis_at_298_K_Å": {"Hf": 0.079, "Te": 0.081}, "rms_displacement_along_one_axis_at_0_K_Å": {"Hf": 0.032, "Te": 0.035}, "rms_displacement_by_axis_at_298_K_Å": {"Hf": {"c": 0.086, "perpendicular to c": 0.076}, "Te": {"c": 0.078, "perpendicular to c": 0.082}}}, "structure": {"cell": {"a": 10.708, "c": 3.802}, "sites": [["Hf", "2a", 0, 0, 0], ["Hf", "8h", 0.3106, 0.3691, 0], ["Te", "8h", 0.0524, 0.2836, 0]], "relaxed_in": "r²SCAN", "starting_structure": "a calculated one from the Materials Project"}, "ground_state": {"method": "r²SCAN", "program": "dft", "energy_above_hull_meV_per_atom": 27, "magnetic_order": "none"}, "notes_on_the_results": {"notes": ["The zone's boundary is listed only where a wave doubles the cell. The softest mode there has 65% of its kinetic energy on Hf and 35% on Te, and moves the atoms mostly perpendicular to c.", "The spectrum has no gap wider than 6 cm⁻¹."]}, "run_times": {"this_property": ["r²SCAN single point (9 atoms, 384 k-points): 36 s on 4 vCPUs (AMD EPYC).", "r²SCAN single point, 73 runs: from 39 s (9 atoms, 384 k-points) to 15 min (54 atoms, 64 k-points) on 16 vCPUs, summing to 4.3 h.", "phonopy, phonon spectrum and thermal properties from given force constants (9 atoms): 2 s on 4 vCPUs (AMD EPYC).", "phonopy, phonon density of states from given force constants (9 atoms): 2 s on 4 vCPUs (AMD EPYC).", "phonopy, phonon dispersion from given force constants (9 atoms): 2 s on 4 vCPUs (AMD EPYC).", "Together these used 68 vCPU-hours."]}}